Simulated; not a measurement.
{"material": "Pb(111) on TaN(10−11) (ε-TaN structure)", "family": "metal films on conducting carbides and nitrides", "design": {"metal": "Pb(111)", "substrate": "epsilon-TaN(10-11)"}, "interface": "Pb(111) on TaN(10−11) (ε-TaN structure)", "metal_structure": "fcc", "model": "A clean film on a clean face, at 0 K. It is strained to a common cell with at least six of its atoms to a layer, and never to a smaller one or a multiple of that, even where the two lattices match, so it usually meets the face at many different sites. The work of adhesion is the work to part them, or twice the metal's surface energy if that is less. The contact angle follows from it by the Young–Dupré equation.", "method": "r²SCAN+rVV10 with PAW at 450 eV, in the DFT code. The learned potential PET-MAD searched for the face's reconstruction and the film's placing, and DFT relaxed the lowest that it found, with the ceramic's lower half held and the film's outer layers rigid. There is no dipole correction. Each material's crystal and surface energy, and an insulator's band edges, were calculated once beforehand, and aren't among this design's timed runs.", "check_against_measurements": {"summary": "The work of adhesion was compared with published wetting, mostly read at second hand (Samsonov 1980, Xiao 1996, Nicholas 1998, Frage 2002, and others). Nearly all is of liquid drops, whose works were divided by 0.78, the median ratio of the liquids' measured tensions to the calculated surface energies. Only six pairs on these crystals were scored, too few for a verdict. Changes between Ag, Cu, Co and Ni on TiN were 0.89 J/m² off, against 1.68 for predicting none. The one change of substrate was 2.7 J/m² off, against a single doubtful angle for Co on ZrN, so the least change is supported only for a change of metal. On TiN and TiC, Ag, Cu, Co and Sn came out 0.5 to 1.2 J/m² too high. Pairs that reacted in the laboratory or were disputed were left out, though some are allowed here, such as Co on TiC. The angle was not scored, and the height is unchecked. Those six are all on the rock salt structure. Two that were found later, Cu on Mo₂C and Ag on Ti₂SnC, were missed by 0.1 and 0.2 J/m². The second was calculated to wet fully, so its value is just twice silver's surface energy. The other structures are unchecked, as are films of Sb, Bi and compounds.", "properties": {"work of adhesion": {"bar": "missed, with an error in a change of 1.30 J/m² where at most 0.45 was allowed, on 4 independent changes where 8 were needed", "least_change_taken_as_resolved": "1.5 J/m²"}}}, "work_of_adhesion_J_per_m2": 0.93, "work_to_part_J_per_m2": 1.45, "work_to_part_before_sides_relax_J_per_m2": 1.78, "work_to_part_by_PET_MAD_J_per_m2": 1.04, "given_back_as_sides_relax_J_per_m2": {"film": 0.22, "ceramic": 0.12}, "contact_angle_degrees": 0, "metal_surface_energy_J_per_m2": 0.47, "ceramic_surface_energy_mean_of_both_faces_J_per_m2": 2.94, "first_layer_above_highest_ceramic_atom_angstrom": 2.09, "first_layer_to_nearest_ceramic_atom": {"Pb–N": {"least_angstrom": 2.48, "mean_angstrom": 2.93, "film_atoms": 8, "film_atoms_near_the_least": 3, "near_means_within_angstrom": 0.35}, "Pb–Ta": {"least_angstrom": 3.03, "mean_angstrom": 3.2, "film_atoms": 8, "film_atoms_near_the_least": 6, "near_means_within_angstrom": 0.35}}, "in_the_top_angstrom_of_a_cell_of_the_bare_face": "2 N and 2 Ta", "area_angstrom2": 83.3, "film_principal_strains": [0.0221, -0.0414], "angle_as_laid_between_film_shortest_in_plane_bond_and_face_shortest_repeat_degrees": 22.4, "k_mesh": [4, 2, 1], "crystals": ["TaN is indexed in P-62m, with a = 5.189 Å, c = 2.904 Å, as DFT relaxed it. It started from the Crystallography Open Database's entry 2106407, which PET-MAD relaxed first."], "structure_relaxed_by_PET_MAD": {"cell_angstrom": [[-3.682, -4.669, 0.0], [10.474, -9.338, 0.0], [0.0, 0.0, 31.088]], "elements": ["N", "N", "N", "Ta", "Ta", "Ta", "Ta", "Ta", "Ta", "N", "N", "N", "Ta", "Ta", "Ta", "N", "N", "N", "N", "N", "N", "Ta", "Ta", "Ta", "Ta", "Ta", "Ta", "N", "N", "N", "Ta", "Ta", "Ta", "N", "N", "N", "N", "N", "N", "Ta", "Ta", "Ta", "Ta", "Ta", "Ta", "N", "N", "N", "Ta", "Ta", "Ta", "N", "N", "N", "N", "N", "N", "Ta", "Ta", "Ta", "Ta", "Ta", "Ta", "N", "N", "N", "Ta", "Ta", "Ta", "N", "N", "N", "Pb", "Pb", "Pb", "Pb", "Pb", "Pb", "Pb", "Pb", "Pb", "Pb", "Pb", "Pb", "Pb", "Pb", "Pb", "Pb", "Pb", "Pb", "Pb", "Pb", "Pb", "Pb", "Pb", "Pb", "Pb", "Pb", "Pb", "Pb", "Pb", "Pb", "Pb", "Pb"], "positions_angstrom": [[2.119, -2.95, 5.5], [6.647, -12.288, 5.5], [4.383, -7.619, 5.5], [2.498, -7.481, 6.058], [0.234, -2.812, 6.058], [4.762, -12.15, 6.058], [-0.659, -6.09, 6.386], [7.552, -10.759, 6.386], [5.288, -6.09, 6.386], [4.543, -4.224, 6.328], [-1.403, -4.224, 6.328], [6.807, -8.893, 6.328], [2.479, -4.6, 6.712], [-3.467, -4.6, 6.712], [4.743, -9.269, 6.712], [1.165, -6.317, 7.314], [-1.099, -1.648, 7.314], [3.429, -10.986, 7.314], [3.079, -8.29, 7.854], [0.815, -3.621, 7.854], [9.025, -8.29, 7.854], [0.981, -8.174, 8.384], [-1.283, -3.505, 8.384], [6.928, -8.174, 8.384], [1.694, -2.048, 8.793], [6.222, -11.386, 8.793], [3.958, -6.717, 8.793], [-2.885, -4.896, 8.791], [5.325, -9.565, 8.791], [3.061, -4.896, 8.791], [0.986, -5.292, 9.193], [9.197, -9.962, 9.193], [3.25, -9.962, 9.193], [-0.213, -7.003, 9.752], [7.998, -11.672, 9.752], [5.734, -7.003, 9.752], [1.656, -8.969, 10.297], [-0.606, -4.3, 10.289], [7.603, -8.969, 10.287], [3.251, -4.192, 10.861], [-2.695, -4.188, 10.851], [5.514, -8.86, 10.848], [2.525, -7.419, 11.275], [0.256, -2.748, 11.27], [4.795, -12.09, 11.258], [1.66, -5.592, 11.262], [-0.604, -0.918, 11.251], [3.924, -10.268, 11.247], [-0.435, -5.977, 11.649], [7.78, -10.643, 11.653], [5.511, -5.979, 11.658], [2.037, -3.007, 12.197], [6.572, -12.332, 12.202], [4.306, -7.679, 12.203], [-2.013, -4.95, 12.749], [6.206, -9.624, 12.739], [3.935, -4.944, 12.783], [1.771, -4.898, 13.32], [9.986, -9.541, 13.302], [4.049, -9.562, 13.296], [1.153, -8.038, 13.74], [-1.119, -3.369, 13.712], [7.105, -8.06, 13.731], [0.215, -6.269, 13.672], [8.443, -10.936, 13.672], [6.196, -6.29, 13.655], [1.83, -1.978, 14.056], [6.347, -11.295, 14.086], [4.085, -6.65, 14.079], [2.947, -8.323, 14.55], [0.675, -3.605, 14.524], [8.9, -8.257, 14.534], [-3.127, -5.019, 16.325], [-2.581, -1.698, 16.786], [-0.484, -7.338, 16.733], [0.016, -3.947, 16.885], [1.975, -9.852, 16.453], [2.484, -6.144, 16.613], [4.64, -12.082, 16.905], [5.369, -8.851, 16.244], [0.452, -2.113, 19.82], [-2.705, -3.289, 19.724], [3.092, -4.458, 19.546], [-0.085, -5.686, 19.896], [5.714, -6.76, 19.798], [2.569, -7.961, 19.662], [8.312, -9.152, 19.853], [5.158, -10.223, 19.81], [-0.616, -3.886, 22.728], [-0.084, -0.384, 22.728], [2.002, -6.221, 22.728], [2.534, -2.719, 22.728], [4.621, -8.555, 22.728], [5.153, -5.054, 22.728], [7.239, -10.89, 22.728], [7.771, -7.388, 22.728], [-1.844, -5.443, 25.588], [-1.312, -1.941, 25.588], [0.775, -7.777, 25.588], [1.307, -4.275, 25.588], [3.393, -10.112, 25.588], [3.925, -6.61, 25.588], [6.012, -12.446, 25.588], [6.544, -8.944, 25.588]]}, "structure_relaxed_by_DFT": {"cell_angstrom": [[-3.682, -4.669, 0.0], [10.474, -9.338, 0.0], [0.0, 0.0, 31.088]], "elements": ["N", "N", "N", "Ta", "Ta", "Ta", "Ta", "Ta", "Ta", "N", "N", "N", "Ta", "Ta", "Ta", "N", "N", "N", "N", "N", "N", "Ta", "Ta", "Ta", "Ta", "Ta", "Ta", "N", "N", "N", "Ta", "Ta", "Ta", "N", "N", "N", "N", "N", "N", "Ta", "Ta", "Ta", "Ta", "Ta", "Ta", "N", "N", "N", "Ta", "Ta", "Ta", "N", "N", "N", "N", "N", "N", "Ta", "Ta", "Ta", "Ta", "Ta", "Ta", "N", "N", "N", "Ta", "Ta", "Ta", "N", "N", "N", "Pb", "Pb", "Pb", "Pb", "Pb", "Pb", "Pb", "Pb", "Pb", "Pb", "Pb", "Pb", "Pb", "Pb", "Pb", "Pb", "Pb", "Pb", "Pb", "Pb", "Pb", "Pb", "Pb", "Pb", "Pb", "Pb", "Pb", "Pb", "Pb", "Pb", "Pb", "Pb"], "positions_angstrom": [[2.119, -2.95, 5.5], [6.647, -12.288, 5.5], [4.383, -7.619, 5.5], [2.498, -7.481, 6.058], [0.234, -2.812, 6.058], [4.762, -12.15, 6.058], [-0.659, -6.09, 6.386], [7.552, -10.759, 6.386], [5.288, -6.09, 6.386], [4.543, -4.224, 6.328], [-1.403, -4.224, 6.328], [6.807, -8.893, 6.328], [2.479, -4.6, 6.712], [-3.467, -4.6, 6.712], [4.743, -9.269, 6.712], [1.165, -6.317, 7.314], [-1.099, -1.648, 7.314], [3.429, -10.986, 7.314], [3.079, -8.29, 7.854], [0.815, -3.621, 7.854], [9.025, -8.29, 7.854], [0.981, -8.174, 8.384], [-1.283, -3.505, 8.384], [6.928, -8.174, 8.384], [1.694, -2.048, 8.793], [6.222, -11.386, 8.793], [3.958, -6.717, 8.793], [-2.885, -4.896, 8.791], [5.325, -9.565, 8.791], [3.061, -4.896, 8.791], [0.986, -5.292, 9.193], [9.197, -9.962, 9.193], [3.25, -9.962, 9.193], [-0.213, -7.003, 9.752], [7.998, -11.672, 9.752], [5.734, -7.003, 9.752], [1.654, -8.975, 10.283], [-0.61, -4.309, 10.275], [7.603, -8.975, 10.275], [3.25, -4.199, 10.845], [-2.695, -4.194, 10.836], [5.515, -8.864, 10.834], [2.538, -7.416, 11.247], [0.27, -2.745, 11.232], [4.808, -12.082, 11.23], [1.649, -5.586, 11.235], [-0.616, -0.912, 11.227], [3.915, -10.254, 11.227], [-0.442, -5.979, 11.637], [7.774, -10.646, 11.639], [5.506, -5.974, 11.645], [2.046, -3.027, 12.178], [6.58, -12.354, 12.182], [4.32, -7.692, 12.181], [-2.017, -4.967, 12.721], [6.203, -9.642, 12.723], [3.927, -4.965, 12.757], [1.766, -4.898, 13.29], [9.991, -9.546, 13.277], [4.058, -9.558, 13.277], [1.158, -8.054, 13.701], [-1.113, -3.385, 13.658], [7.106, -8.056, 13.661], [0.214, -6.275, 13.628], [8.448, -10.946, 13.626], [6.196, -6.28, 13.622], [1.822, -2.016, 14.036], [6.362, -11.338, 14.072], [4.092, -6.679, 14.063], [2.974, -8.322, 14.494], [0.684, -3.625, 14.488], [8.905, -8.277, 14.486], [-3.059, -4.916, 16.268], [-2.548, -1.608, 16.784], [-0.475, -7.318, 16.721], [0.025, -3.824, 16.869], [1.912, -9.836, 16.478], [2.416, -6.062, 16.505], [4.634, -12.169, 16.872], [5.314, -8.892, 16.192], [0.456, -2.165, 19.77], [-2.708, -3.336, 19.557], [3.119, -4.581, 19.385], [-0.076, -5.828, 19.647], [5.689, -6.787, 19.622], [2.582, -8.048, 19.465], [8.35, -9.224, 19.751], [5.171, -10.29, 19.69], [-0.646, -3.888, 22.488], [-0.114, -0.386, 22.488], [1.973, -6.222, 22.488], [2.505, -2.72, 22.488], [4.592, -8.557, 22.488], [5.124, -5.055, 22.488], [7.21, -10.891, 22.488], [7.742, -7.39, 22.488], [-1.873, -5.444, 25.348], [-1.341, -1.942, 25.348], [0.746, -7.779, 25.348], [1.278, -4.277, 25.348], [3.364, -10.113, 25.348], [3.896, -6.611, 25.348], [5.983, -12.448, 25.348], [6.515, -8.946, 25.348]]}, "work_of_adhesion_is_capped": "The calculated work to part is larger than the metal's own work of cohesion, so the work of adhesion is the latter. The work to part is the interface's, and a margin of under about 0.1 J/m² doesn't settle which would break first.", "run_times": ["search of a film's placings with PET-MAD (104 atoms): 85 s on 16 vCPUs (AMD EPYC).", "r²SCAN+rVV10 relaxation of a slab, 5 runs (32 to 104 atoms): 50 to 174 s each on 16 vCPUs (AMD EPYC, Intel Xeon)."]}